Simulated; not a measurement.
{"formula": "K3AmSb2O6", "space_group": "P-3m1", "property": "magnetic ground state among collinear orders", "method": {"name": "r²SCAN", "program": "dft", "known_error": "On compounds of Ce, Yb and the actinides in our tests, it told rightly whether a magnet has a net moment or is an antiferromagnet in 29 of 41, and gave moments to 30 of 43 that have no magnetic order."}, "notes": ["The moments are spins alone, and a site's is that within a sphere whose radius is about 0.4 of its atom's shortest bond.", "The values with spin–orbit coupling rest on a further run, with no atom moved and the spins started along c. All the others leave it out.", "Nearly all the compounds of Am from which the hull is built are copies of like elements' compounds, so a missing competing phase is likelier than usual.", "A partly filled 5f shell has several states in r²SCAN, and a calculation can end in one that is up to 0.1 eV per atom above the lowest, with another gap and another ranking of the magnetic orders. In our tests against measurement, r²SCAN bound trivalent americium too weakly, by about 0.8 eV for each Am atom, and tetravalent by 0.4. So it can make americium divalent where it really isn't.", "The moments on americium are the spins alone, without the orbital moment. In trivalent americium, the usual kind, the orbital moment cancels the spin, so americium may really have no moment.", "r²SCAN puts the filled 5f levels of americium too high and the empty ones too low, so the real gap may be much wider than r²SCAN's, as it was by 1.5 to 2 eV in our tests of three dioxides.", "The ground state's two gaps alone don't show whether spin–orbit coupling has inverted the bands.", "With spin–orbit coupling a gap in r²SCAN is usually too narrow, unless the bands are inverted, so it needn't be nearer the real one than the gap without."], "caution": "Some of these results are doubtful; see the notes after them.", "structure": {"cell": {"a": 6.162, "c": 7.125}, "sites": [["K", "1a", 0, 0, 0], ["K", "2d", "1/3", "2/3", 0.3573], ["Am", "1b", 0, 0, 0.5], ["Sb", "2d", "1/3", "2/3", 0.8288], ["O", "6i", 0.1754, 0.8246, 0.6953]], "relaxed_in": "r²SCAN", "starting_structure": "a guess, made by putting other elements into another crystal's structure, with its cell estimated from like compounds, by learned potentials and a fit to DFT's volumes"}, "values": {"magnetic_order": "ferromagnetic", "kind_of_order_is_decided_in_this_method": false, "net_moment_μB_per_formula_unit": 6.0, "magnetisation_T": 0.3, "site_moments_μB": {"Am": 5.4}, "with_spin_orbit": {"sizes_of_spin_moments_μB": {"Am": 5.2}, "net_spin_moment_μB_per_formula_unit": 5.82}, "without_it_on_the_same_k_points": {"sizes_of_spin_moments_μB": {"Am": 5.4}, "net_spin_moment_μB_per_formula_unit": 6.0}, "list_of_orders": [{"order": "parallel spins", "energy_meV_per_magnetic_atom": 0}, {"order": "spins opposed in none of the Am–Am pairs at 6.16 Å and all at 7.13 Å", "energy_meV_per_magnetic_atom": 0.3}, {"order": "spins opposed in 2/3 of the Am–Am pairs at 6.16 Å and all at 7.13 Å", "energy_meV_per_magnetic_atom": 1.7}, {"order": "spins opposed in 2/3 of the Am–Am pairs at 6.16 Å and none at 7.13 Å", "energy_meV_per_magnetic_atom": 1.9}]}, "ground_state": {"method": "r²SCAN", "program": "dft", "energy_above_hull_meV_per_atom": 0}, "notes_on_the_results": {"notes": ["By their coarse meshes of k-points, the list's energies can be several meV off.", "The magnetic order is undecided, since the lowest states are too close to rank with confidence. One of them has opposed spins and no net moment, and the values are for another.", "This is the lowest state found from four collinear starts. The list's distances and energies, per Am, are from rougher runs with fewer k-points, on the structure relaxed from parallel spins. With the full k-points, and relaxed only where that promised a gain, the best other state lies 0.4 meV per Am higher. The gap depends on the order: in r²SCAN and on the same k-points, another state, with opposed spins and no net moment, has a gap that is 0.09 eV wider."]}}